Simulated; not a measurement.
{"formula": "Pt6InGa", "space_group": "P4/mmm", "property": "plasma frequency and Fermi velocity", "method": {"name": "r²SCAN", "program": "The DFT code and BoltzTraP2 26.3.1", "known_error": "In our tests on 28 metals, its plasma frequencies missed the measured ones by 13% in the median and were mostly too high, most of all in the magnets Fe and FeSn, at 1.7 and 2.6 times the measured."}, "notes": ["BoltzTraP2 interpolated the bands from 400 irreducible k-points. The sums over the Fermi surface are at 300 K, without spin–orbit coupling. The plasma frequency is Drude's, unscreened. All electrons are taken to have one mean free path λ, which isn't calculated. Correlations that make electrons heavier are left out."], "structure": {"cell": {"a": 3.966, "c": 7.912}, "sites": [["Pt", "1a", 0, 0, 0], ["Pt", "1b", 0, 0, 0.5], ["Pt", "4i", 0, 0.5, 0.2598], ["In", "1c", 0.5, 0.5, 0], ["Ga", "1d", 0.5, 0.5, 0.5]], "relaxed_in": "r²SCAN", "starting_structure": "a calculated one from the Alexandria database"}, "values": {"plasma_frequency_eV": 4.37, "rms_fermi_velocity_1e5_m_per_s": 3.87, "resistivity_times_mean_free_path_1e-16_ohm_m2": 10.7, "lowest_plasma_frequency_eV": 4.2, "highest_plasma_frequency_eV": 4.45, "resistivity_times_mean_free_path_along_best_axis_1e-16_ohm_m2": 10.4, "resistivity_times_mean_free_path_along_worst_axis_1e-16_ohm_m2": 11.5}, "ground_state": {"method": "r²SCAN", "program": "dft", "energy_above_hull_meV_per_atom": 14, "magnetic_order": "none"}, "notes_on_the_results": {"notes": ["The plasma frequency is 4.45 eV in the ab plane and 4.20 along c, with a root mean square of 4.37. On their own k-mesh, these sums have 0.76 states per eV and atom at the Fermi level.", "The resistivity times λ is 10.4 × 10⁻¹⁶ Ω m² in the ab plane and 11.5 along c, with a harmonic mean of 10.7."]}, "run_times": {"this_property": ["r²SCAN single point with band energies, 2 runs (8 atoms, 384 k-points): 14 s (bands at 72 k-points) and 15 s (bands at 165 k-points) on 4 vCPUs (AMD EPYC).", "r²SCAN single point with band energies, 3 runs (8 atoms, 384 k-points): from 9 s (bands at 400 k-points) to 13 s (bands at 320 k-points) on 16 vCPUs (AMD EPYC), summing to 33 s.", "BoltzTraP2, band interpolation and Boltzmann transport, 3 runs (8 atoms, 8 bands): from 5 s (72 irreducible k-points) to 6 s (400 irreducible k-points) on 4 vCPUs (AMD EPYC), summing to 16 s.", "Together these used 12 vCPU-minutes."]}}